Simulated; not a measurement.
{"formula": "TiNi4Ga", "space_group": "C2/m", "property": "optical response and colour of a metal", "method": {"name": "r²SCAN", "program": "dft", "known_error": "In our tests on 21 metals, its reflectance near 633 nm missed the measured one by 4 percentage points in the median, but by 19 to 28 in copper, TiN and AuAl₂, and in an earlier test by 38 in VN."}, "notes": ["The spectrum is that of independent particles, without local fields or spin–orbit coupling. The free electrons' damping isn't calculated, but taken as 0.1 eV. The transitions between bands are smeared by 0.1 eV, and their lifetimes, which would smooth peaks and dips, are left out.", "A reflectance is a flat surface's at normal incidence, and the colour is that of its mirror reflection in daylight. They and ε are means over polarisations. The film is free-standing and has that mean ε, and the sunlight is AM1.5G. The sphere is far smaller than the wavelength, and a value for a range is a mean over photon energy. The dip is the lowest clear local minimum from 390 to 750 nm, and its place is only rough.", "The lowest plasmon is taken as the first energy at which ε₁ rises through zero with an ε₂ under 2, or under 5 if that zero is sharp. The strongest peak of energy loss can lie far higher. Over 8 eV ε₁ often grazes zero, so the plasmon can be many eV wide, and another zero could have counted. Its energy hasn't been tested against measurement."], "structure": {"cell": {"a": 8.303, "b": 3.381, "c": 5.307, "beta": 109.55}, "sites": [["Ti", "2a", 0, 0, 0], ["Ni", "4i", 0.3333, 0, 0.1663], ["Ni", "4i", 0.3355, 0, 0.6661], ["Ga", "2c", 0, 0, 0.5]], "relaxed_in": "r²SCAN", "starting_structure": "a calculated one from the Alexandria database"}, "values": {"unscreened_plasma_energy_of_free_electrons_eV": 3.82, "least_unscreened_plasma_energy_over_polarisations_eV": 3.43, "polarisation_of_plasmon_and_onset": "in the direction in which the crystal conducts best", "lowest_plasmon_eV": 15.16, "interband_onset_eV": null, "reflectance_percent": {"450 nm": 59, "550 nm": 54, "633 nm": 51, "650 nm": 51}, "permittivity_at_633_nm": {"ε1": 7.2, "ε2": 21}, "dip_in_reflectance": {"wavelength_nm": 650, "reflectance_percent": 51}, "interband_ε2": {"0.5 eV": 70, "0.75 eV": 56, "1 eV": 37, "1.25 eV": 31, "1.5 eV": 23, "2 eV": 22, "3 eV": 20, "5 eV": 8.0}, "colour_CIELAB": {"L*": 78, "a*": 0, "b*": -5, "C*": 5}, "sunlight_absorbed_by_an_opaque_piece_percent": 41, "daylight_through_a_10_nm_film_percent": 18, "width_of_hyperbolic_range_eV": 0.0, "absorption_of_a_small_sphere_in_water_um2_per_um3": {"400 to 700 nm": 11, "700 to 1350 nm": 5.2}, "mean_interband_ε2_from_800_to_2500_nm": 42}, "ground_state": {"method": "r²SCAN", "program": "dft", "energy_above_hull_meV_per_atom": 90, "magnetic_order": "none"}, "notes_on_the_results": {"notes": ["The free electrons' plasma energy is 3.82 eV (4.2 along b, 3.8 nearly perpendicular to the ab plane and 3.4 at 4° from a). The plasmon is given for light polarised in the direction in which the crystal conducts best. That polarisation's ε₁ first rises through zero at 1.15 eV, but with an ε₂ of 36 that is too damped to count as a plasmon. The lowest zero that is sharp, or has little loss, is the plasmon at 15.16 eV.", "Up to 8 eV, the mean ε₂ of the transitions between bands has a local peak of 26 at 2.6 eV. For light polarised in the direction in which the crystal conducts best, the ε₂ of the transitions between bands is already over 1 at 0.3 eV, the lowest energy that is looked at, so no onset is given. A clear window, in which it stays under 1 just above the plasmon, is looked for only where the plasmon lies under 5 eV.", "At 633 nm, depending on the polarisation, the reflectance runs from 49 to 52%, a contrast of 3 points.", "The absorption of a small sphere of it in water has no strong, clear peak between 0.5 and 5 eV, but rises to 65 μm² per μm³ by 5 eV. The sphere's plasmon needs ε₁ near −3.5 and a small ε₂.", "From 0.43 eV to 1.70 eV, ε₁ is negative for one polarisation and positive for another, and that is the widest of several such stretches. But to count as hyperbolic it has to be larger in size than ε₂ in both, and no such range is 0.05 eV wide. Within that stretch it comes nearest at 1.53 eV, where ε is −4.1 + 21i perpendicular to the ab plane and 4.2 + 20i along a."]}, "run_times": {"this_property": ["r²SCAN single point with independent-particle optics (6 atoms, 864 k-points, 99 bands, k·p interpolation between the k-points): 2.5 min on 4 vCPUs (Intel Xeon)."]}}